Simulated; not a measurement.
{"formula": "C15H18FeLiN", "space_group": "P-1", "property": "refractive index and optical absorption", "method": {"name": "r²SCAN+rVV10 by independent particles, moved to HSE06's gap, without excitons, local fields, phonons or spin–orbit coupling", "program": "dft"}, "notes": ["The onsets rest on HSE06's gap, which is too narrow in such crystals, and leave out excitons, which lower a real edge and so take back much of that error, or reverse it. In our two tests, that gap lay 0.3 and 0.4 eV above the measured edge of absorption.", "Coordinates of k are in the reciprocal axes of the conventional cell.", "The remaining notes are on the crystal's structure and ground state.", "In a crystal of molecules, the gap in r²SCAN+rVV10 was typically 35 to 45% narrower than by G₀W₀ in our tests."], "caution": "Some of these results are doubtful; see the notes after them.", "structure": {"cell": {"a": 7.289, "b": 9.165, "c": 9.719, "alpha": 95.27, "beta": 109.15, "gamma": 101.38}, "sites": [["Li", "2i", 0.064, 0.1141, 0.464], ["Fe", "2i", 0.3115, 0.2624, 0.7478], ["C", "2i", 0.0198, 0.2491, 0.727], ["C", "2i", 0.0409, 0.2142, 0.1857], ["C", "2i", 0.0371, 0.1037, 0.6708], ["C", "2i", 0.1225, 0.6506, 0.6908], ["C", "2i", 0.1507, 0.3003, 0.8773], ["C", "2i", 0.1875, 0.0675, 0.7944], ["C", "2i", 0.2539, 0.1853, 0.9204], ["C", "2i", 0.2591, 0.924, 0.7851], ["C", "2i", 0.3883, 0.6629, 0.1672], ["C", "2i", 0.3991, 0.9227, 0.6959], ["C", "2i", 0.4129, 0.9471, 0.2505], ["C", "2i", 0.4124, 0.3932, 0.6152], ["C", "2i", 0.4298, 0.2411, 0.5873], ["C", "2i", 0.4506, 0.7957, 0.2767], ["C", "2i", 0.4745, 0.5477, 0.2326], ["N", "2i", 0.0768, 0.7967, 0.7172], ["H", "2i", -0.0161, 0.5626, 0.6555], ["H", "2i", 0.0413, 0.7571, 0.9211], ["H", "2i", 0.0788, 0.6869, 0.3354], ["H", "2i", 0.0781, 0.1071, 0.164], ["H", "2i", 0.1787, 0.3026, 0.2384], ["H", "2i", 0.1695, 0.4058, 0.946], ["H", "2i", 0.1853, 0.6459, 0.6037], ["H", "2i", 0.2267, 0.624, 0.7908], ["H", "2i", 0.2998, 0.6554, 0.0521], ["H", "2i", 0.313, 0.9208, 0.5791], ["H", "2i", 0.3413, 0.9072, 0.8981], ["H", "2i", 0.3101, 0.9722, 0.305], ["H", "2i", 0.3677, 0.1895, 0.0266], ["H", "2i", 0.3318, 0.4531, 0.5344], ["H", "2i", 0.3326, 0.9411, 0.1322], ["H", "2i", 0.3693, 0.1669, 0.481], ["H", "2i", 0.4486, 0.8174, 0.7009], ["H", "2i", 0.46, 0.4368, 0.1756]], "relaxed_in": "r²SCAN+rVV10", "starting_structure": "a measured one from the Crystallography Open Database"}, "values": {"refractive_index_at_long_wavelengths": 1.75, "electronic_permittivity": 3.08, "refractive_index_at_589_nm": 1.78, "refractive_index_at_589_nm_by_polarisation": {"at 34° from c": 1.74, "at 19° from b": 1.75, "at 30° from a": 1.86}, "birefringence_at_long_wavelengths": 0.101, "birefringence_at_589_nm": 0.12, "abbe_number": 40, "onset_of_direct_absorption_at_1_per_μm_eV": 4.72, "onset_above_band_gap_eV": 0.03, "onset_of_direct_absorption_at_10_per_μm_eV": 6.15, "direct_absorption_at_589_nm_per_μm": 0, "efficiency_of_an_ideal_solar_cell_0.5_μm_thick_by_direct_absorption_percent": 0.0}, "ground_state": {"method": "r²SCAN+rVV10", "program": "dft", "energy_above_hull_meV_per_atom": 184, "magnetic_order": "none"}, "notes_on_the_results": {"notes": ["The shift to HSE06's gap, of 1.64 eV, is probably set by d or f levels. It would then be false for the other transitions, and this spectrum far from the real one.", "Every transition is moved up by 1.64 eV, which makes the least direct gap 4.70 eV, as in HSE06. That is also its band gap, to within 0.02 eV.", "The transition across r²SCAN+rVV10's least direct gap, at a point near k = (0.47, 0.37, −0.28), is weak: its Kane energy 2|p|²/m is 0.02 eV, as a mean over polarisations. The first transition at that point whose mean Kane energy is 1 eV or more lies 1.85 eV higher.", "Some polarisation reaches 1 per μm at 4.70 eV, and each has done so by 5.81 eV. But they don't all reach it at once until 6.00 eV.", "Up to 12 eV, the mean ε₂, smoothed by 0.1 eV, has peaks of 0.31 at 5.1 eV, 5.0 at 6.8 eV and 3.6 at 8.9 eV.", "If this gap lies between the filled and the empty d levels of Fe, HSE06 may overstate it, since in pyrite it sets such levels over 1 eV farther apart than GW does (Zhang and Jiang, 2021, Front. Chem. 9, 747972). The onsets would then be too high, and the index too low.", "The remaining notes are on the crystal's structure and ground state.", "Its volume ends 6% smaller than in the measured structure from which it began. The calculation leaves out thermal and zero-point expansion."], "on_the_method": {"known_error": "In our test on pyrite, in which so large a shift was set by d levels, this method put the edge of absorption over 1 eV too high."}}, "run_times": {"this_property": ["HSE06 single point with band energies (72 atoms, 12 k-points, bands at 8 k-points): 67 s on 16 vCPUs (Intel Xeon).", "r²SCAN+rVV10 single point with independent-particle optics (72 atoms, 36 k-points, 268 bands, k·p interpolation between the k-points): 86 s on 16 vCPUs (Intel Xeon).", "r²SCAN+rVV10 single point with independent-particle optics (72 atoms, 36 k-points, 1 k-point for the optics, 106 empty bands): 23 s on 16 vCPUs (AMD EPYC).", "Together these used 47 vCPU-minutes."]}}